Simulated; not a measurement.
{"formula": "DyRuB2", "space_group": "Pnma", "property": "Mössbauer parameters", "of": {"nucleus": "99Ru"}, "method": {"name": "r²SCAN", "program": "our DFT code", "known_error": "In our tests its isomer shifts missed 11 measured ones by 0.06 mm/s on average, of a range of 1.9."}, "notes": ["The parameters are for atoms at rest. Velocities are for the γ ray of 89.4 keV. The coupling is eQVzz, for the excited level's tabulated quadrupole moment Q of +231 mb (Stone, IAEA, INDC(NDS)-0833, 2021).", "The isomer shift is against Ru metal, from the density at the nucleus by a straight line that is fitted to the measured shifts of 11 sites. Four of those are complex ions, which we calculated in salts of our own choice. We haven't compared this nucleus's calculated couplings with measured ones. Any hyperfine field from the 4f moments of Dy is left out.", "The remaining notes are on the crystal's structure and ground state.", "Dy is calculated as trivalent, with its 4f electrons held in the core, so their moment and levels are left out. Its PAW file is pslibrary's, regenerated with an added f projector that was set by agreement with VASP."], "values": {"sites": {"Ru": {"isomer_shift_mm_per_s": -0.2, "quadrupole_coupling_mm_per_s": 0.5, "Vzz_1e21_V_per_m2": 6.45, "asymmetry": 0.78, "Vzz_axis": "at 63° to its shortest bond (to B)"}}}, "structure": {"cell": {"a": 5.878, "b": 5.3, "c": 6.344}, "sites": [["Dy", "4c", 0.0095, 0.25, 0.1631], ["Ru", "4c", 0.1823, 0.25, 0.682], ["B", "8d", 0.1308, 0.5843, 0.4605]], "relaxed_in": "r²SCAN", "starting_structure": "a calculated one from the Materials Project"}, "ground_state": {"method": "r²SCAN", "program": "our DFT code", "energy_above_hull_meV_per_atom": 0, "magnetic_order_without_4f_moments": "none"}, "notes_on_the_results": {"notes": ["By Löwdin's projections, Ru's d orbitals hold 7.14 electrons, and dxy + dx²−y² − (dxz + dyz)/2 − dz² is −0.27, with z along the axis of Vzz. These counts move charge from anions to cations, so they compare only between sites with like neighbours, and to about 0.03 electron. A positive imbalance makes Vzz more positive, but uneven p orbitals, which aren't counted, often outweigh it."]}, "run_times": {"this_property": ["Our DFT code, r²SCAN single point with electric field gradients, 2 runs (16 atoms): 9 s (448 k-points) and 13 s (1,008 k-points) on 16 vCPUs (AMD EPYC).", "Our DFT code, r²SCAN single point (16 atoms, 448 k-points): 14 s on 16 vCPUs (AMD EPYC).", "Together these used 9.6 vCPU-minutes."]}}